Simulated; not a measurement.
{"formula": "Pt2CrSe6", "space_group": "C2/m", "property": "Bader charges", "method": {"name": "r²SCAN+rVV10, with Bader's analysis of the density", "program": "our DFT code", "known_error": "In our tests on over 100 crystals, our DFT code's and VASP's mean charges of an element differed by 0.01 e in the median, and by about 0.3 e at most, in perchlorates, where our DFT code's match a calculation with all the electrons."}, "notes": ["Sites are numbered by element in the order of the structure's list, and are given only where an element's atoms differ by 0.05 e or more.", "A Bader charge is not an oxidation state: in a salt it's usually smaller, and in an alloy it also counts how the atoms share the space.", "Our own script averages the atoms' charges, and gives any maximum of the density on a bond between two like atoms of a non-metal or metalloid to those atoms.", "Electrons between the atoms, as in an electride, count as an atom's unless the density has a maximum there.", "The values leave out spin–orbit coupling.", "The remaining notes are on the crystal's structure and ground state.", "Without a U, r²SCAN+rVV10 can turn an insulating sulfide or selenide with moments into a metal, as r²SCAN did GaV₄S₈ in our tests, though most such metals had no gap in HSE06 either.", "r²SCAN+rVV10 can give a metal moments that are too large, or that the real one lacks, and can choose the wrong order."], "structure": {"cell": {"a": 11.425, "b": 3.69, "c": 10.235, "beta": 115.25}, "sites": [["Pt", "4i", 0.3367, 0, 0.67], ["Cr", "2a", 0, 0, 0], ["Se", "4i", 0.001, 0, 0.7544], ["Se", "4i", 0.3266, 0, 0.4205], ["Se", "4i", 0.3347, 0, 0.914]], "relaxed_in": "r²SCAN+rVV10", "starting_structure": "a calculated one from the Alexandria database"}, "values": {"mean_charges_e": {"Pt": 0.17, "Cr": 1.22, "Se": -0.26}, "charges_of_unlike_sites_e": {"Se1": -0.27, "Se2": -0.04, "Se3": -0.47}, "mean_basin_volumes_Å3": {"Pt": 17.4, "Cr": 10.4, "Se": 25.0}}, "ground_state": {"method": "r²SCAN+rVV10", "program": "our DFT code", "energy_above_hull_meV_per_atom": 39, "magnetic_order": "ferromagnetic"}, "run_times": {"this_property": ["Our DFT code, r²SCAN+rVV10 single point with Bader charges (9 atoms, 784 k-points, spin-polarised): 91 s on 16 vCPUs (AMD EPYC)."]}}